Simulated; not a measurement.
{"formula": "Ho2Cu(SO4)2(TeO3)2", "space_group": "P-1", "property": "dielectric response", "method": {"name": "r²SCAN finite displacements for the vibrations and the Born charges, by forces and Berry phases, and HSE06 perturbation theory for the electronic permittivity, at 0 K, in its magnetic order", "program": "our DFT code", "known_error": "In our tests of this method on magnetic insulators in which HSE06 gave a value, most of them with a U, the electronic permittivity was typically 5% from the measured one (12 crystals, whose mean errors reached 10%), and the static one typically 7% (15, many measured at room temperature, whose mean errors reached 21%), but no tested crystal had 4f in the core."}, "notes": ["Perturbation theory here doesn't take r²SCAN with spin, so the electronic permittivity is HSE06's, on the same structure.", "The indices and the reflectance, at normal incidence, hold well below the gap and above the vibrations, and the polarisability is by Clausius and Mossotti's relation. A single permittivity is a mean over directions, and the single index and the reflectance follow from the mean electronic permittivity. The principal indices are listed lowest first, and the birefringence is their spread.", "Tensors have x along a and y in the plane of a and b, and a Born tensor is that of the atom at its site's listed position, with a row for each direction of the field. An element's sites are numbered in the structure's order.", "The listed frequencies are harmonic, at Γ and transverse, with each degenerate set given once. Stability away from Γ wasn't calculated.", "The values leave out spin–orbit coupling.", "The remaining notes are on the crystal's structure and ground state.", "Ho is calculated as trivalent, with its 4f electrons held in the core, so their moment and levels are left out. Its PAW file is pslibrary's, regenerated with an added f projector that was set by agreement with VASP.", "The ground state's values with spin–orbit coupling are our DFT code's without it, plus the changes that VASP finds in r²SCAN, since our DFT code can't add it with our PAW files that hold 4f electrons in the core.", "r²SCAN can choose the wrong magnetic order, or give one to a crystal that really has none."], "caution": "The crystal's structure or ground state is in some doubt; see the notes after the results.", "structure": {"cell": {"a": 5.149, "b": 7.81, "c": 8.092, "alpha": 62.42, "beta": 74.06, "gamma": 85.23}, "sites": [["Ho", "2i", 0.0658, 0.2504, 0.5209], ["Cu", "1a", 0, 0, 0], ["Te", "2i", 0.4929, 0.7266, 0.1539], ["S", "2i", 0.2576, 0.7463, 0.7497], ["O", "2i", 0.1484, 0.584, 0.7374], ["O", "2i", 0.1423, 0.7427, 0.9374], ["O", "2i", 0.1761, 0.9219, 0.5929], ["O", "2i", 0.2521, 0.5586, 0.3896], ["O", "2i", 0.252, 0.9275, 0.158], ["O", "2i", 0.2708, 0.187, 0.7547], ["O", "2i", 0.4457, 0.26, 0.288]], "relaxed_in": "r²SCAN", "starting_structure": "a measured one from the Crystallography Open Database"}, "values": {"static_permittivity": 9.25, "electronic_permittivity": 3.32, "ionic_permittivity": 5.93, "refractive_index": 1.82, "principal_refractive_indices": [1.751, 1.842, 1.867], "birefringence": 0.116, "reflectance_below_the_gap": 0.085, "electronic_polarisability_Å3_per_formula_unit": 28.8, "static_permittivity_tensor": [[10.1, 0.3, 0.19], [0.3, 8.88, -0.87], [0.19, -0.87, 8.73]], "electronic_permittivity_tensor": [[3.49, 0.01, 0.02], [0.01, 3.19, -0.16], [0.02, -0.16, 3.27]], "born_charges_e": [{"site": "Ho", "mean": 4.15, "tensor": [[4.27, -0.15, 0.15], [0.15, 3.83, 0.2], [0, 0.01, 4.35]]}, {"site": "Cu", "mean": 1.98, "tensor": [[2.37, 0, -0.2], [-0.19, 1.72, -0.44], [-0.06, 0.02, 1.86]]}, {"site": "Te", "mean": 3.77, "tensor": [[4.47, 0.03, -0.06], [0.13, 3.54, -0.7], [0.1, -0.95, 3.3]]}, {"site": "S", "mean": 3.81, "tensor": [[3.57, -0.05, 0.44], [-0.23, 3.98, 0.64], [-0.12, 0.46, 3.88]]}, {"site": "O1", "mean": -1.72, "tensor": [[-1.63, -0.17, -0.51], [-0.28, -2.25, -0.11], [-0.44, -0.02, -1.29]]}, {"site": "O2", "mean": -1.68, "tensor": [[-1.29, 0, -0.21], [0.08, -1.57, -0.93], [-0.04, -0.84, -2.17]]}, {"site": "O3", "mean": -1.76, "tensor": [[-1.44, 0.23, -0.71], [0.29, -2.12, 0.43], [-0.6, 0.38, -1.71]]}, {"site": "O4", "mean": -2.01, "tensor": [[-1.7, 0.08, 0.9], [-0.4, -1.96, 0.88], [0.99, 0.5, -2.37]]}, {"site": "O5", "mean": -1.86, "tensor": [[-2.14, 0.74, 0.27], [0.45, -1.74, 0.23], [-0.15, 0.73, -1.7]]}, {"site": "O6", "mean": -1.98, "tensor": [[-2.8, -1.07, -0.76], [-0.59, -1.33, -0.1], [-0.34, -0.03, -1.81]]}, {"site": "O7", "mean": -1.71, "tensor": [[-2.49, 0.38, 0.6], [0.49, -1.23, -0.32], [0.61, -0.25, -1.41]]}], "infrared_active_frequencies_cm-1": [95, 101, 125, 138, 160, 165, 179, 187, 191, 208, 212, 228, 254, 285, 317, 395, 398, 443, 492, 497, 577, 598, 612, 659, 691, 750, 992, 1052, 1124, 1188], "permittivity_that_each_adds": [0.17, 0.1, 0.55, 0.46, 0.66, 0.51, 0.25, 0.3, 0.08, 0.32, 0.35, 0.16, 0.13, 0.29, 0.28, 0.07, 0.01, 0.15, 0.05, 0.12, 0.03, 0.09, 0.23, 0.11, 0.13, 0.05, 0.02, 0.07, 0.09, 0.1], "other_optical_frequencies_cm-1": [75, 92, 106, 117, 132, 137, 152, 168, 173, 192, 197, 214, 230, 271, 330, 371, 429, 435, 461, 496, 592, 598, 624, 660, 703, 767, 1009, 1083, 1116, 1179], "highest_polar_longitudinal_frequency_cm-1": 1252}, "ground_state": {"method": "r²SCAN", "program": "our DFT code", "energy_above_hull_meV_per_atom": 0, "magnetic_order_without_4f_moments": "antiferromagnetic"}, "notes_on_the_results": {"notes": ["Of the 5.93 that the ions add to the mean permittivity, 0.66 comes from the vibration at 160 cm⁻¹ (kinetic energy 60% O and 19% Ho), 0.55 from that at 125 cm⁻¹ (33% O, 28% Ho, 14% Te, 13% Cu and 11% S) and 0.51 from that at 165 cm⁻¹ (27% Cu, 25% O, 23% Te and 18% Ho). The lowest vibration that adds 0.1 or more is at 95 cm⁻¹ (26% Ho, 25% O, 23% Te and 19% Cu), and adds 0.17. The polar vibrations' mean frequency, weighted by what each adds and taken over inverse squares, is 181 cm⁻¹.", "The lowest optical vibration's kinetic energy is 47% O, 35% Ho and 12% Te, and the highest one's 55% O and 44% S.", "The structure's symmetry forbids piezoelectricity.", "For comparison, the crystal was relaxed again and calculated wholly in PBEsol, with a U of 7 eV on Cu. Its volume there is 1.7% smaller. Its gap on the k-mesh is then 2.24 eV. That gives a mean electronic permittivity of 3.86 and a static one of 10.9, with the lowest vibration at 80 cm⁻¹. That relaxation, and any run in PBEsol with phonons or Berry phases, count in this record's times, but not in its values.", "The remaining notes are on the crystal's structure and ground state.", "Without a U, the gap in r²SCAN of a compound with moments on an open d shell can be several times too narrow."]}, "run_times": {"this_property": ["Our DFT code, r²SCAN finite-difference Γ-point phonons with their ground state (42 atoms, 32 k-points, spin-polarised): 4.1 h on 16 vCPUs (AMD EPYC).", "Our DFT code, r²SCAN single point with Berry-phase polarisation, 64 runs (42 atoms, 48 k-points, spin-polarised): 38 s to 1.7 min each on 16 vCPUs, summing to 80 min.", "Our DFT code, HSE06 single point (42 atoms, 12 k-points, spin-polarised): 20 min on 16 vCPUs (AMD EPYC).", "Our DFT code, HSE06 DFPT permittivity and Born charges with their ground state (42 atoms, 12 k-points, spin-polarised): 42 min on 32 vCPUs (AMD EPYC).", "Our DFT code, PBEsol+U single point, 3 runs (42 atoms, spin-polarised): from 24 s (18 k-points) to 1.7 min (80 k-points) on 16 vCPUs, summing to 2.5 min.", "Our DFT code, PBEsol+U search for the lowest filling of the orbitals (42 atoms, 8 k-points, spin-polarised, light settings): 29 s on 4 vCPUs (AMD EPYC).", "Our DFT code, PBEsol+U relaxation (42 atoms, 18 k-points, spin-polarised, 10 steps): 2.7 min on 16 vCPUs (AMD EPYC).", "Our DFT code, PBEsol+U single point with band energies, 2 runs (42 atoms, 80 k-points, spin-polarised): 2.6 min (bands at 45 k-points) and 3.2 min (bands at 87 k-points) on 16 vCPUs (Intel Xeon).", "Our DFT code, PBEsol+U DFPT Γ-point phonons, permittivity and Born charges with their ground state (42 atoms, 32 k-points, 32-point k-mesh for the field's response in a reduced basis, spin-polarised): 2.7 h on 32 vCPUs (AMD EPYC).", "Together these used 203 vCPU-hours."]}}